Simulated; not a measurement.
{"formula": "Ca2Ir4GeP3", "space_group": "P-4m2", "property": "optical response and colour of a metal", "method": {"name": "r²SCAN", "program": "dft", "known_error": "In our tests on 21 metals, its reflectance near 633 nm missed the measured one by 4 percentage points in the median, but by 19 to 28 in copper, TiN and AuAl₂, and in an earlier test by 38 in VN."}, "notes": ["The spectrum is that of independent particles, without local fields or spin–orbit coupling. The free electrons' damping isn't calculated, but taken as 0.1 eV. The transitions between bands are smeared by 0.1 eV, and their lifetimes, which would smooth peaks and dips, are left out.", "A reflectance is a flat surface's at normal incidence, and the colour is that of its mirror reflection in daylight. They and ε are means over polarisations. The film is free-standing and has that mean ε, and the sunlight is AM1.5G. The sphere is far smaller than the wavelength, and a value for a range is a mean over photon energy.", "The lowest plasmon is taken as the first energy at which ε₁ rises through zero with an ε₂ under 2, or under 5 if that zero is sharp. The strongest peak of energy loss can lie far higher. Over 8 eV ε₁ often grazes zero, so the plasmon can be many eV wide, and another zero could have counted. Its energy hasn't been tested against measurement."], "values": {"unscreened_plasma_energy_of_free_electrons_eV": 3.71, "least_unscreened_plasma_energy_over_polarisations_eV": 1.84, "polarisation_of_plasmon_and_onset": "across c", "lowest_plasmon_eV": 19.87, "interband_onset_eV": null, "reflectance_percent": {"450 nm": 40, "550 nm": 48, "633 nm": 52, "650 nm": 54}, "permittivity_at_633_nm": {"ε1": -3.0, "ε2": 14}, "interband_ε2": {"0.5 eV": 40, "0.75 eV": 39, "1 eV": 42, "1.25 eV": 35, "1.5 eV": 22, "2 eV": 14, "3 eV": 9.8, "5 eV": 7.2}, "plasmonic_quality_−ε1/ε2_at_633_nm": 0.22, "colour_CIELAB": {"L*": 75, "a*": 0, "b*": 9, "C*": 9}, "sunlight_absorbed_by_an_opaque_piece_percent": 44, "daylight_through_a_10_nm_film_percent": 35, "width_of_hyperbolic_range_eV": 0.14, "absorption_of_a_small_sphere_in_water_um2_per_um3": {"400 to 700 nm": 20, "700 to 1350 nm": 5.6}, "mean_interband_ε2_from_800_to_2500_nm": 36}, "structure": {"cell": {"a": 4.092, "c": 9.815}, "sites": [["Ca", "2g", 0, 0.5, 0.2532], ["Ir", "1a", 0, 0, 0], ["Ir", "1b", 0.5, 0.5, 0], ["Ir", "2g", 0, 0.5, 0.6306], ["Ge", "1c", 0.5, 0.5, 0.5], ["P", "1d", 0, 0, 0.5], ["P", "2g", 0, 0.5, 0.8656]], "relaxed_in": "r²SCAN", "starting_structure": "a calculated one from the Alexandria database"}, "ground_state": {"method": "r²SCAN", "program": "dft", "energy_above_hull_meV_per_atom": 105, "magnetic_order": "none"}, "notes_on_the_results": {"notes": ["The free electrons' plasma energy is 3.71 eV (4.3 across c and 1.8 along c). The plasmon is given for light polarised across c, where the crystal conducts best. That polarisation's ε₁ first rises through zero at 0.94 eV, but with an ε₂ of 26 that is too damped to count as a plasmon. The lowest zero that is sharp, or has little loss, is the plasmon at 19.87 eV.", "For light polarised across c, the ε₂ of the transitions between bands is already over 1 at 0.3 eV, the lowest energy that is looked at, so no onset is given. A clear window, in which it stays under 1 just above the plasmon, is looked for only where the plasmon lies under 5 eV.", "At 633 nm, by axis, ε is 0.53 + 13i across c and −10 + 16i along c. Depending on the polarisation, it reflects 46% across c and 65% along c, a contrast of 20 points by the unrounded values.", "The absorption of a small sphere of it in water has no strong, clear peak between 0.5 and 5 eV, but rises to 48 μm² per μm³ by 5 eV. The sphere's plasmon needs ε₁ near −3.5 and a small ε₂.", "From 0.43 eV to 0.57 eV the crystal is hyperbolic: ε₁ is negative for one polarisation and positive for another, and in both larger in size than ε₂. The loss matters least at 0.56 eV, where ε is −44 + 42i across c and 68 + 60i along c. Its lower end is set by the positive ε₁, and just beyond it ε is 43 + 47i along c. Its upper end is set by the positive ε₁, and just beyond it ε is 66 + 66i along c."]}, "run_times": {"this_property": ["r²SCAN single point with independent-particle optics (10 atoms, 384 k-points, 192-point k-mesh for the optics, 141 bands, k·p interpolation between the k-points): 93 s on 4 vCPUs (Intel Xeon)."]}}